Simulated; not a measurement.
{"formula": "HgZn3Te4", "space_group": "Pmn2_1", "property": "point defect", "of": {"defect": "Zn vacancy", "site": ["Zn", "2a", 0, 0.8273, 0.4953]}, "method": {"name": "r²SCAN+rVV10 supercell at one k-point, searched from several starting structures in PBEsol, corrected for its size, and set against HSE06's band edges", "program": "VASP 6.6.1, with our DFT code for the band edges and the permittivity, and pydefect 0.10.1 for the correction", "known_error": "This sort of defect wasn't checked systematically, but donors' levels deeper than 0.1 eV were 0.4 eV from measured ones on average, and anion vacancies' 0.6 eV; formation energies were 0.5 eV off for Schottky and Frenkel pairs, nearly all in halides, and a like calculation of neutral oxygen vacancies was 0.8 eV off."}, "notes": ["Charges from +4 to −2 were calculated, in a supercell of 48 atoms whose images lie 10.4 Å apart. There, at one mean-value k-point, away from Γ, VASP relaxed 33 defect structures with PBEsol, and then, with r²SCAN+rVV10, the best at each charge that the defect held. A relaxation stops, often at its first step in the second functional, once it is predicted to gain under 4 meV more in the first or 8 meV in the second, and that gain is counted. One that runs out of steps may have up to 50 meV left. The size correction (after Kumagai and Oba) uses a static permittivity of 11.6 to 12.3 by axis. Of two sites it is on the one that is lowest at a charge of −2, by 0.01 eV in PBEsol. Its other charges were started only there, and on another site its levels may differ.", "At a charge of 0 or above, the vacancy's holes can bond the anions around it in many ways. So further starting structures brought those anions together, or moved one towards the empty site. The most promising new structures, if any, were also relaxed in r²SCAN+rVV10, and count where it finds them clearly lower. A still lower one isn't ruled out.", "The remaining notes are on the crystal's structure and ground state.", "Without spin–orbit coupling, a narrow gap in r²SCAN+rVV10 of a compound of Sb, Te, Hg or Tl can be too wide as well as too narrow.", "With spin–orbit coupling a gap in r²SCAN+rVV10 is usually too narrow, so it needn't be nearer the real one than the gap without."], "caution": "Some of these results are doubtful; see the notes after them.", "structure": {"cell": {"a": 8.719, "b": 7.549, "c": 7.193}, "sites": [["Hg", "2a", 0, 0.1658, 0], ["Zn", "2a", 0, 0.8273, 0.4953], ["Zn", "4b", 0.2496, 0.335, 0.4935], ["Te", "2a", 0, 0.1617, 0.3906], ["Te", "2a", 0, 0.8155, 0.8617], ["Te", "4b", 0.2388, 0.6594, 0.3604]], "relaxed_in": "r²SCAN+rVV10", "starting_structure": "a calculated one from the Alexandria database"}, "values": {"host_band_gap_eV": 1.64, "stable_charges": [0, -2], "transition_levels": [{"charges": "0/-2", "above_valence_band_eV": 0.4, "below_conduction_band_eV": 1.25}], "formation_energy_with_fermi_level_at_valence_band_top_eV": {"+2": 1.96, "+1": 1.46, "0": 1.2, "-1": 1.7, "-2": 1.99}, "formation_energy_with_fermi_level_in_mid_gap_eV": 0.35, "growth_for_these_energies": {"favours_the_defect": "most", "chemical_potentials_from_elements_at_0_K_eV": {"Zn": -1.07}, "in_equilibrium_with": ["the phases into which the crystal would decompose, in its place", "elemental Te", "solid ZnTe from the Materials Project"]}, "opposite_growth": {"chemical_potentials_from_elements_at_0_K_eV": {"Zn": -0.75}, "in_equilibrium_with": ["the phases into which the crystal would decompose, in its place", "elemental Hg", "solid HgTe from the Materials Project", "solid ZnTe from the Materials Project"], "adds_to_formation_energy_eV": 0.32}, "capture_of_a_carrier": {"charge_before": 0, "captures": "electron", "zero_phonon_line_eV": 1.14, "relaxation_energy_eV": 1.12, "mean_phonon_energy_meV": 11, "huang_rhys_factor": 100.8, "classical_barrier_to_nonradiative_capture_eV": 0.0, "emission_peak_if_radiative_eV": null, "emission_width_at_300_K_eV": null}}, "ground_state": {"method": "r²SCAN+rVV10", "program": "our DFT code", "energy_above_hull_meV_per_atom": 9, "magnetic_order": "none"}, "notes_on_the_results": {"notes": ["Aligned by the mean electrostatic potential, HSE06's valence-band top lies 0.24 eV below r²SCAN+rVV10's, and its conduction-band bottom 0.23 eV above r²SCAN+rVV10's, whose gap is 1.18 eV with the supercell's settings. These values leave out spin–orbit coupling, which narrows the ground state's gap by 0.25 eV. Unless it is said below, a deep level stays put while those edges move, so its depth changes by that edge's shift.", "The level (0/−2) takes more than one electron at once (negative U), and there the charge −1 lies 0.11 eV higher. No positive state was found to be stable in the gap (though the crossing (+1/0) lies only 0.26 eV inside the valence band).", "At a charge of −2, its 4 nearest Te (at first 2.63 Å away) move about 0.2 Å inwards. At a charge of 0, its 4 nearest Te (at first 2.63 Å away) move by 0.1 to 0.5 Å inwards, and two Te have formed a bond of 2.86 Å.", "At a charge of +2 it or the atoms near it can rearrange, but the best such structure that was found misses being stable by 0.76 eV where it comes nearest: one Te atom nearby moves 1.7 Å towards the site, and then has 2 Te at 2.84 Å and 1 Hg at 2.97 Å.", "These energies put the crystal 9 meV per atom above its competing phases of other formulas, which is within the functional's error, so it is taken as level with them, which narrows the chemical potentials' range or fixes them.", "At a charge of 0 the defect can capture an electron from the conduction-band bottom, which frees 1.14 eV. The atoms then move, by 16.3 amu^½ Å in mass-weighted distance, and give 1.12 eV to phonons, so the emission peaks at 0.02 eV. Of that relaxation, 0.05 eV is the correction for the cell's size, mostly for the ions' polarisation beyond it. The motion and its forces are only those within the cell. By the forces that set off that motion, the phonons' mean energy is 11 meV, and so the Huang–Rhys factor is 101. That makes the band 0.26 eV wide at half its height in the cold, and 0.57 eV at 300 K. The two states' parabolas cross 0.00 eV up, which is the classical barrier to capture without light. Any error in HSE06's gap passes into these energies. This capture is at the level (0/−1), 0.50 eV above the valence-band top and 1.14 eV below the conduction-band bottom. That isn't among the levels above, since the state at a charge of −1 misses being stable by 0.11 eV where it comes nearest. In that state, with one unpaired electron and 39% of the atoms' spin on two Te, its 4 nearest Te (at first 2.63 Å away) move about 0.2 Å inwards. Stiff modes rule the phonons' mean energy, so the Huang–Rhys factor is a lower bound. By these energies so much of what the capture frees goes to phonons that it would hardly give light, so its peak and width are only for information. In our tests in GaN, this method's emission peaks were 0.15 to 0.9 eV too low.", "With the Fermi level at the valence-band top, the formation energy is 2.90 eV at a charge of +4 and 2.32 eV at +3. By these runs those charges are never stable, and in a larger cell the defect may not keep them.", "With the Fermi level less than 0.65 eV below the conduction-band bottom its energy is below zero, so it would form until it had pushed the Fermi level back.", "At a charge of +1, where it isn't stable, the last carriers may be the band's own, which only so small a cell holds near the defect. Only the nearest neighbours are listed, so longer bonds may be left out."]}, "run_times": {"this_property": ["Our DFT code, r²SCAN single point, 2 runs (16 atoms): 12 s (24 k-points) and 52 s (96 k-points) on 4 vCPUs.", "Our DFT code, r²SCAN single point with band energies (16 atoms, 24 k-points, bands at 54 k-points): 18 s on 16 vCPUs (AMD EPYC).", "Our DFT code, r²SCAN single point with band energies, 2 runs (16 atoms): 21 s (54 k-points, bands at 4 k-points) and 34 s (24 k-points, bands at 9 k-points) on 4 vCPUs.", "Our DFT code, HSE06 single point with band energies (16 atoms, 36 k-points, bands at 2 k-points): 2.8 min on 32 vCPUs (AMD EPYC).", "Our DFT code, r²SCAN DFPT Γ-point phonons, permittivity and Born charges with their ground state (16 atoms, 48 k-points, 180-point k-mesh for the density and further k-points of its own for the field's response): 13 min on 16 vCPUs (Intel Xeon).", "pydefect, finite-size charge corrections, 33 runs: 2 to 3 s each on 4 vCPUs (AMD EPYC), summing to 70 s.", "Its runs, timed or not, include those on the perfect crystal, and any on an element, but not those behind its hull of competing phases."]}}